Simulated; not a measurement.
{"formula": "LaNi2SbAs", "space_group": "P4/nmm", "property": "orbital make-up of the electronic states", "method": {"name": "r²SCAN, with Löwdin's projections of the states", "program": "our DFT code", "known_error": "In our tests on 61 crystals, our DFT code and VASP agreed within 0.05 eV on a centre and 1 point on a share nine times in ten, but another choice of orbitals often changes a share by 10 to 60% of itself, and typically moves a centre by 0.1 eV, or by 0.3 for an early metal's d and 0.7 for a metal's p."}, "notes": ["Our DFT code projects the states on free atoms' orbitals, made orthogonal by Löwdin's method, and our own script averages over energy, so counts and shares are approximate.", "A shell's centre is the mean energy of the middle 80% of its filled states, over all its element's atoms, and its marks are the means around their 10% and 90% points. Its count includes its share of the bonds, so a formally empty shell has one too.", "Energies are from the Fermi level, and states are counted down to −12 eV, or −17 for La 5d, Sb 5s, Sb 5p, As 4s and As 4p. A shell may have gaps between its marks, so its centre is a mean and needn't be a level. Weight in a distant band can pull a mark far out, and the centre too.", "Densities of states are of both spins, and are converged to about 5%, except beside narrow peaks and in dips. Those at the Fermi level are averaged over about 0.1 eV, so beside a steep edge they take in its tail.", "The rest of the states lies in shells that aren't named, such as most elements' outer s, or in no orbital, as between the atoms. Most metals' empty p shells aren't projected on, so their neighbours' counts and shares take in part of that weight.", "The d shell of La is wide enough to take in part of the neighbours' states, so its weight in the filled states and at the Fermi level can be too high.", "The f shell of La is empty in the free atom, so its count is mixed in from other states, and its weight in the filled states and at the Fermi level depends much on the projection.", "These states are calculated without spin–orbit coupling, which would split Sb 5p."], "structure": {"origin_choice": 2, "cell": {"a": 4.393, "c": 9.692}, "sites": [["La", "2c", 0.25, 0.25, 0.2606], ["Ni", "2a", 0.75, 0.25, 0], ["Ni", "2c", 0.25, 0.25, 0.6007], ["Sb", "2c", 0.25, 0.25, 0.8673], ["As", "2b", 0.75, 0.25, 0.5]], "relaxed_in": "r²SCAN", "starting_structure": "a calculated one from the Open Quantum Materials Database"}, "values": {"filled_shells": {"La 5d": {"electrons_per_atom": 2.3, "centre_eV": -3.01, "lower_mark_eV": null, "upper_mark_eV": -0.5}, "La 4f": {"electrons_per_atom": 0.2, "centre_eV": -1.93, "lower_mark_eV": -5.3, "upper_mark_eV": -0.3}, "Ni 3d": {"electrons_per_atom": 8.9, "centre_eV": -1.97, "lower_mark_eV": -3.6, "upper_mark_eV": -0.8}, "Sb 5s": {"electrons_per_atom": 1.5, "centre_eV": -10.14, "lower_mark_eV": -10.8, "upper_mark_eV": -7.3}, "Sb 5p": {"electrons_per_atom": 3.6, "centre_eV": -3.64, "lower_mark_eV": -5.3, "upper_mark_eV": -1.2}, "As 4s": {"electrons_per_atom": 1.6, "centre_eV": -11.51, "lower_mark_eV": -12.9, "upper_mark_eV": -6.1}, "As 4p": {"electrons_per_atom": 3.6, "centre_eV": -3.98, "lower_mark_eV": -6.4, "upper_mark_eV": -1.2}}, "states_at_the_fermi_level_per_eV_per_atom": 0.36, "mean_states_per_eV_per_atom_in_ranges_from_the_fermi_level": {"−1.5 to 0 eV": 0.91, "−0.3 to 0 eV": 0.47, "0 to 0.3 eV": 0.37, "0 to 1.5 eV": 0.36}, "shares_at_the_fermi_level_percent": {"Ni 3d": 48, "La 5d": 16, "Sb 5p": 15, "As 4p": 10, "La 4f": 4, "As 4s": 1, "Sb 5s": 1, "the rest": 5}, "states_at_the_fermi_level_per_eV_per_atom_of_its_element": {"La 5d": 0.29, "La 4f": 0.075, "Ni 3d": 0.44, "Sb 5s": 0.016, "Sb 5p": 0.28, "As 4s": 0.025, "As 4p": 0.18}}, "ground_state": {"method": "r²SCAN", "program": "our DFT code", "energy_above_hull_meV_per_atom": 0, "magnetic_order": "none"}, "notes_on_the_results": {"notes": ["Part of La 5d lies far down, among the s bands, which pull its lower mark down to −9.0 eV, so that isn't given as a value.", "Within 1.5 eV of the Fermi level the density of states, per eV and atom and averaged over about 0.1 eV, is highest (2.48) at the lower end of that range. Within 1.5 eV of the Fermi level it is lowest (0.26) at +1.00 eV."]}, "run_times": {"this_property": ["Our DFT code, r²SCAN single point with density of states (10 atoms, 256 k-points, 1,575-point k-mesh for the density of states): 21 s on 16 vCPUs (AMD EPYC)."]}}